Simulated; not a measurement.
{"formula": "LaAu10Bi", "space_group": "Pmmm", "property": "relaxed structure and formation energy", "method": {"name": "r²SCAN", "program": "dft", "known_error": "On alloys and other crystals with few anions or none in our tests, it missed measured formation enthalpies by 0.05 eV per atom and volumes by 1.5% on average. Its competing phases and elements may have used any of our builds. Put on one zero, their energies agreed within 0.13 meV per atom in nine of ten, but about one magnetic run in fifty ended in another state."}, "notes": ["A learned potential took the relaxation's first steps, and DFT finished it. No distortion of lower symmetry was looked for, except any that an order of spins or orbitals brings, so the crystal may be unstable against one.", "The values with spin–orbit coupling rest on a further run, with no atom moved. All the others leave it out.", "The hull is built from a list of measured and predicted phases of these elements, in the same method. Most of those were relaxed by a learned potential and then loosely by DFT, which in a few left the potential's cell as it was.", "In our tests the cohesive energies of 22 transition metals missed by 0.4 eV per atom on average, and a compound carries its elements' errors in proportion.", "Without spin–orbit coupling, which lowers free atoms of Tl, Pb, Bi and Po, the cohesive energy is too high.", "The states at the Fermi level are averaged over about 0.1 eV.", "A label such as Au1 counts that element's sites, in the structure's order.", "The formation energy is relative to double hcp La, fcc Au and rhombohedral Bi.", "Our list of phases has no other structure of this formula, so none was compared."], "values": {"formation_energy_eV_per_atom": -0.233, "energy_above_hull_meV_per_atom": 51, "cohesive_energy_eV_per_atom": 3.6, "band_gap_eV": 0.0, "states_at_fermi_level_per_eV_per_atom": 0.36, "unenhanced_sommerfeld_coefficient_mJ_per_K2_per_mol_of_atoms": 0.85, "density_g_per_cm3": 15.31, "volume_Å3_per_atom": 20.95, "magnetic_order": "none", "formation_energy_with_spin_orbit_eV_per_atom": -0.242, "band_gap_with_spin_orbit_eV": 0.0, "states_at_fermi_level_with_spin_orbit_per_eV_per_atom": 0.41, "dimensions_of_bonding": 3, "is_polar": false, "nearest_neighbours_Å": {"Au–Au": 2.74, "Au–Bi": 3.16, "La–Au": 3.26}, "neighbours": {"La": "18 Au (6 at 3.26, 8 at 3.57 and 4 at 3.64 Å)", "Au1": "8 Au (4 at 2.80 and 4 at 2.84 Å) and 4 Bi at 3.64 Å [distorted icosahedron]", "Au2": "8 Au (4 at 2.75 and 4 at 2.86 Å) and 4 La at 3.64 Å [icosahedron]", "Au3": "9 Au at 2.80 to 3.23 Å, 2 Bi at 3.22 Å and 1 La at 3.26 Å", "Au4": "9 Au (6 at 2.81 to 2.86 and 3 at 3.23 to 3.34 Å), 1 Bi at 3.16 Å and 2 La at 3.26 Å", "Au5": "8 Au at 2.74 to 2.87 Å, 2 La at 3.57 Å and 2 Bi at 3.69 Å [distorted icosahedron]", "Bi": "18 Au (6 at 3.16 to 3.22 and 12 at 3.64 to 3.69 Å)"}, "lowest_mixture_of_other_formulas": [{"formula": "LaAu6", "space_group": "C2/c", "share_of_atoms": 0.583, "formation_energy_eV_per_atom": -0.484, "structure_is_by_analogy": true}, {"formula": "Au", "share_of_atoms": 0.25}, {"formula": "AuBi", "space_group": "P6_3/mmc", "share_of_atoms": 0.167, "formation_energy_eV_per_atom": -0.012, "structure_is_from": "Alexandria"}], "energy_above_that_mixture_meV_per_atom": 51}, "structure": {"cell": {"a": 4.638, "b": 5.613, "c": 9.658}, "sites": [["La", "1a", 0, 0, 0], ["Au", "1d", 0.5, 0, 0.5], ["Au", "1f", 0.5, 0.5, 0], ["Au", "2q", 0, 0, 0.3374], ["Au", "2r", 0, 0.5, 0.1727], ["Au", "4v", 0.5, 0.244, 0.2429], ["Bi", "1g", 0, 0.5, 0.5]], "relaxed_in": "r²SCAN", "before_relaxation": {"source": "a calculated one from the Alexandria database", "space_group": "Pmmm", "cell": {"a": 4.699, "b": 5.643, "c": 9.747}, "sites": [["La", "1a", 0, 0, 0], ["Au", "1d", 0.5, 0, 0.5], ["Au", "1f", 0.5, 0.5, 0], ["Au", "2q", 0, 0, 0.337], ["Au", "2r", 0, 0.5, 0.171], ["Au", "4v", 0.5, 0.2453, 0.2442], ["Bi", "1g", 0, 0.5, 0.5]]}}, "notes_on_the_results": {"notes": ["No lower state came from starting with parallel or opposed spins."]}, "run_times": {"relaxation_and_ground_state": ["The learned potential PET-MAD, first guess at the structure, which DFT may not use (12 atoms): 8 s on 4 vCPUs (AMD EPYC).", "r²SCAN single point, 8 runs (12 atoms): from 19 s (140 k-points, light settings) to 45 s (140 k-points, spin-polarised, light settings) on 4 vCPUs (Intel Xeon), summing to 3.9 min.", "r²SCAN single point, 6 runs: from 9 s (12 atoms, 378 k-points) to 62 s (24 atoms, 64 k-points, spin-polarised, light settings) on 16 vCPUs, summing to 2.9 min.", "r²SCAN relaxation (12 atoms, 150 k-points, 5 steps): 16 s on 16 vCPUs (Intel Xeon).", "r²SCAN single point with band energies (12 atoms, 180 k-points, bands at 170 k-points): 29 s on 16 vCPUs (AMD EPYC).", "r²SCAN single point with density of states (12 atoms, 105 k-points, 840-point k-mesh for the density of states): 26 s on 16 vCPUs (Intel Xeon).", "r²SCAN+SOC single point with density of states (12 atoms, 105 k-points, 840-point k-mesh for the density of states): 86 s on 16 vCPUs (Intel Xeon).", "Together these used 1.7 vCPU-hours."]}}